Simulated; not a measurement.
{"formula": "Ca2SnO4", "space_group": "Cmce", "property": "electric field gradients and quadrupole couplings", "method": {"name": "r²SCAN", "program": "dft", "known_error": "In our tests on 74 crystals, 83 quadrupole couplings of various elements lay typically 10% from the measured ones, and within 25% four times in five, though small ones can be far off."}, "notes": ["The gradients are for atoms at rest. Vzz is the tensor's principal value of largest size. A coupling is the size of eQVzz/h, for the isotope's tabulated quadrupole moment Q (Stone, IAEA, INDC(NDS)-0833, 2021). A site's number counts its element's sites in the structure's order.", "Spin–orbit coupling is left out, which can move the gradients at and beside Sn. In our tests it moved some heavy elements' by next to nothing, and Bi's in Bi₂Se₃ by over half.", "The remaining notes are on the crystal's structure and ground state.", "The gap in r²SCAN is typically 20 to 30% too narrow, by our tests."], "caution": "Some of these results are doubtful; see the notes after them.", "values": {"sites": {"Ca": {"Vzz_1e21_V_per_m2": -3.47, "asymmetry": 0.93, "isotope": "43Ca", "quadrupole_coupling_size_MHz": 3.43, "highest_NQR_line_MHz": 0.666}, "Sn": {"Vzz_1e21_V_per_m2": -7.71, "asymmetry": 0.48}, "O1": {"Vzz_1e21_V_per_m2": 7.29, "asymmetry": 0.01, "Vzz_axis": "at 14° to its shortest bond (to Sn)", "isotope": "17O", "quadrupole_coupling_size_MHz": 4.51, "highest_NQR_line_MHz": 1.35}, "O2": {"Vzz_1e21_V_per_m2": 5.34, "asymmetry": 0.58, "Vzz_axis": "towards a neighbouring Sn", "isotope": "17O", "quadrupole_coupling_size_MHz": 3.31, "highest_NQR_line_MHz": 0.939}}}, "structure": {"cell": {"a": 5.608, "b": 11.781, "c": 5.741}, "sites": [["Ca", "8f", 0, 0.1518, 0.4886], ["Sn", "4a", 0, 0, 0], ["O", "8e", 0.25, 0.4616, 0.25], ["O", "8f", 0, 0.1674, 0.0916]], "relaxed_in": "r²SCAN", "starting_structure": "a guess, made by putting other elements into another crystal's structure, and relaxing or resizing it with learned potentials"}, "ground_state": {"method": "r²SCAN", "program": "dft", "energy_above_hull_meV_per_atom": 79, "magnetic_order": "none"}, "notes_on_the_results": {"notes": ["By Löwdin's projections, O1's p orbital along the axis of Vzz holds 1.57 electrons, and the two across it 1.78 each on average; O2's p orbital along the axis of Vzz holds 1.59 electrons, and the two across it 1.75 each on average. These counts move charge from anions to cations, so they compare only between sites with like neighbours, and to about 0.03 electron. In our tests such counts followed large changes of a gradient, but not always those of about 10%.", "Where the asymmetry is near 1, Vzz's sign and axis say little.", "The remaining notes are on the crystal's structure and ground state.", "The crystal lies 79 meV per atom above another structure of this formula, a measured one (COD 1529022) in space group Pbam."]}, "run_times": {"this_property": ["r²SCAN single point with electric field gradients (14 atoms, 200 k-points): 13 s on 4 vCPUs (AMD EPYC).", "r²SCAN single point (14 atoms, 200 k-points): 16 s on 4 vCPUs (AMD EPYC).", "Together these used 1.9 vCPU-minutes."]}}